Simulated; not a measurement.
{"formula": "SrAg2SnGe", "space_group": "I4mm", "property": "relaxed structure and formation energy", "method": {"name": "r²SCAN", "program": "dft", "known_error": "On alloys and other crystals with few anions or none in our tests, it missed measured formation enthalpies by 0.05 eV per atom and volumes by 1.5% on average. Its competing phases and elements may have used any of our builds. Put on one zero, their energies agreed within 0.13 meV per atom in nine of ten, but about one magnetic run in fifty ended in another state."}, "notes": ["A learned potential took the relaxation's first steps, and DFT finished it. No distortion of lower symmetry was looked for, except any that an order of spins or orbitals brings, so the crystal may be unstable against one.", "The values with spin–orbit coupling rest on a further run, with no atom moved. All the others leave it out.", "The hull is built from a list of measured and predicted phases of these elements, in the same method. Most of those were relaxed by a learned potential and then loosely by DFT, which in a few left the potential's cell as it was.", "In our tests the cohesive energies of 22 transition metals missed by 0.4 eV per atom on average, and a compound carries its elements' errors in proportion.", "The states at the Fermi level are averaged over about 0.1 eV.", "The formation energy is relative to fcc Sr (ferromagnetic in r²SCAN, unlike the real metal; the moments lower that metal by about 8 meV per Sr atom), fcc Ag, grey Sn and diamond Ge.", "Our list of phases has no other structure of this formula, so none was compared.", "r²SCAN puts grey tin, the reference for Sn, about 0.1 eV per atom too far below white tin, the metal (against the real difference in Mehl et al., arXiv:2010.07168). So a metal's formation energy can be about 0.1 eV too high for each Sn atom, as our fit to measured intermetallics also finds, with a wide scatter. That changes its energy above the hull only where elemental Sn is a competing phase."], "structure": {"cell": {"a": 4.572, "c": 11.261}, "sites": [["Sr", "2a", 0, 0, 0], ["Ag", "4b", 0, 0.5, 0.2356], ["Sn", "2a", 0, 0, 0.3783], ["Ge", "2a", 0, 0, 0.6136]], "relaxed_in": "r²SCAN", "before_relaxation": {"source": "a calculated one from the Open Quantum Materials Database", "space_group": "I4mm", "cell": {"a": 4.631, "c": 11.286}, "sites": [["Sr", "2a", 0, 0, 0], ["Ag", "4b", 0, 0.5, 0.2376], ["Sn", "2a", 0, 0, 0.3807], ["Ge", "2a", 0, 0, 0.6178]]}}, "values": {"formation_energy_eV_per_atom": -0.362, "energy_above_hull_meV_per_atom": 10, "cohesive_energy_eV_per_atom": 3.3, "band_gap_eV": 0.0, "states_at_fermi_level_per_eV_per_atom": 0.3, "unenhanced_sommerfeld_coefficient_mJ_per_K2_per_mol_of_atoms": 0.71, "density_g_per_cm3": 6.98, "volume_Å3_per_atom": 23.54, "magnetic_order": "none", "formation_energy_with_spin_orbit_eV_per_atom": -0.362, "band_gap_with_spin_orbit_eV": 0.0, "states_at_fermi_level_with_spin_orbit_per_eV_per_atom": 0.3, "dimensions_of_bonding": 3, "is_polar": true, "nearest_neighbours_Å": {"Sn–Ge": 2.65, "Ag–Ge": 2.67, "Sr–Ge": 3.48}, "neighbours": {"Sr": "4 Ge at 3.48 Å, 8 Ag (4 at 3.50 and 4 at 3.75 Å) and 4 Sn at 3.51 Å", "Ag": "2 Ge at 2.67 Å, 2 Sn at 2.79 Å, 4 Ag at 3.23 Å and 4 Sr (2 at 3.50 and 2 at 3.75 Å)", "Sn": "1 Ge at 2.65 Å, 4 Ag at 2.79 Å and 4 Sr at 3.51 Å", "Ge": "1 Sn at 2.65 Å, 4 Ag at 2.67 Å and 4 Sr at 3.48 Å"}, "lowest_mixture_of_other_formulas": [{"formula": "SrAg2Ge2", "space_group": "I4/mmm", "share_of_atoms": 0.5, "formation_energy_eV_per_atom": -0.362, "structure_is_from": "the Materials Project"}, {"formula": "SrAg2Sn2", "space_group": "I4/mmm", "share_of_atoms": 0.5, "formation_energy_eV_per_atom": -0.381, "structure_is_from": "the Materials Project"}], "energy_above_that_mixture_meV_per_atom": 10}, "notes_on_the_results": {"notes": ["No lower state came from starting with parallel spins."]}, "run_times": {"relaxation_and_ground_state": ["The learned potential PET-MAD, first guess at the structure, which DFT may not use (5 atoms): 12 s on 4 vCPUs (AMD EPYC).", "r²SCAN single point, 5 runs (5 atoms): from 8 s (75 k-points, spin-polarised) to 19 s (864 k-points) on 4 vCPUs (AMD EPYC), summing to 63 s.", "r²SCAN relaxation (5 atoms, 400 k-points, 6 steps): 19 s on 4 vCPUs (AMD EPYC).", "r²SCAN relaxation (5 atoms, 864 k-points, 4 steps): 13 s on 16 vCPUs (AMD EPYC).", "r²SCAN single point with band energies (5 atoms, 400 k-points, bands at 153 k-points): 25 s on 4 vCPUs (AMD EPYC).", "r²SCAN single point with density of states (5 atoms, 147 k-points, 1,176-point k-mesh for the density of states): 17 s on 4 vCPUs (AMD EPYC).", "r²SCAN+SOC single point with density of states (5 atoms, 147 k-points, 1,176-point k-mesh for the density of states): 14 s on 16 vCPUs (AMD EPYC).", "Together these used 16 vCPU-minutes."]}}